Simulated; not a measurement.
{"formula": "LiBiF6", "space_group": "R-3", "property": "surface energy and band edges", "of": {"face": "(0 1 -1 2)", "termination": "half a plane of F, with 2 F at 1.35 Å and LiBi at 1.87 Å beneath it as cut"}, "method": {"name": "r²SCAN on a slab, with HSE06 for the band edges that are marked so", "program": "dft", "known_error": "In our tests on ten faces, ionisation energies were on average 0.4 eV off in HSE06 and 0.8 in r²SCAN, and up to 1.1 and 1.7 too low (MgO), and seven faces' affinities 0.3 and 0.4 eV off on average, and up to 0.9 and 1.2; the surface energy is untested."}, "notes": ["The band edges are the crystal's own, and leave out the face's states in the gap.", "The cut leaves half of one plane on each side, and a face that ends in a whole plane can have very different values.", "The cut breaks 7.1 Li–F (2.01 Å) bonds per nm², for the two new faces together.", "The slab is bare and stoichiometric. A learned potential (PET-OMat) chose its cut and starting positions, from which r²SCAN relaxed it, with its middle held. A reconstruction may have been missed.", "The remaining notes are on the crystal's structure and ground state.", "The gap of a halide in r²SCAN is typically 25 to 35% too narrow, by our tests."], "structure": {"cell": {"a": 5.113, "c": 14.006}, "sites": [["Li", "3a", 0, 0, 0], ["Bi", "3b", 0, 0, 0.5], ["F", "18f", 0.0001, 0.3627, 0.7505]], "relaxed_in": "r²SCAN", "starting_structure": "a calculated one from the Materials Project", "slab": {"atoms": 40, "thickness_A": 18.7, "surface_cell": {"a": 5.11, "b": 5.52, "gamma": 90.0}}}, "values": {"surface_energy_J_per_m2": 0.16, "ionisation_energy_eV": 11.12, "electron_affinity_eV": 7.39, "ionisation_energy_hse06_eV": 12.32, "electron_affinity_hse06_eV": 7.14, "gap_at_face_eV": 3.48, "filled_surface_states_above_valence_top_eV": 0.25, "tensile_surface_stress_averaged_over_directions_N_per_m": 0.2, "outer_atoms_move_out_from_slab_middle_A": {"F": 0.07}}, "ground_state": {"method": "r²SCAN", "program": "dft", "energy_above_hull_meV_per_atom": 0, "magnetic_order": "none"}, "notes_on_the_results": {"notes": ["The values leave out spin–orbit coupling, which takes the crystal's gap from 3.73 to 3.77 eV, and can move both band edges."]}, "run_times": {"this_property": ["The learned potential PET-OMat, first guess at the structure, which DFT may not use (8 atoms): 7 s on 4 vCPUs (AMD EPYC).", "The learned potential PET-OMat, screening and relaxations of candidate slabs, 3 runs (at most 128 atoms): from 67 s (1 face) to 7.9 min (14 faces) on 16 vCPUs (AMD EPYC), summing to 10 min.", "r²SCAN relaxation in a fixed cell, 6 runs (cell with vacuum): from 13 s (24 atoms, 12 k-points, 6 steps) to 35 s (80 atoms, 8 k-points, 4 steps) on 16 vCPUs (AMD EPYC), summing to 2.3 min.", "r²SCAN single point, 6 runs: from 8 s (8 atoms, 112 k-points) to 26 s (24 atoms, 16 k-points, cell with vacuum) on 4 vCPUs (AMD EPYC), summing to 96 s.", "r²SCAN single point, 6 runs (cell with vacuum): from 10 s (32 atoms, 12 k-points) to 30 s (80 atoms, 12 k-points) on 16 vCPUs (AMD EPYC), summing to 99 s.", "r²SCAN single point with band energies, 3 runs (cell with vacuum): from 29 s (40 atoms, 16 k-points, bands at 38 k-points) to 72 s (80 atoms, 12 k-points, bands at 29 k-points) on 16 vCPUs (AMD EPYC), summing to 2.2 min.", "r²SCAN single point with band energies (8 atoms, 4×4×4 k-mesh, bands at 1 k-point): 5 s on 4 vCPUs (AMD EPYC).", "HSE06 single point with band energies (8 atoms, 4×4×4 k-mesh, bands at 1 k-point): 8 s on 16 vCPUs (AMD EPYC).", "HSE06 single point, 3 runs (cell with vacuum): from 28 s (24 atoms, 9 k-points) to 48 s (48 atoms, 6 k-points) on 16 vCPUs (AMD EPYC), summing to 1.9 min.", "Together these used 5.1 vCPU-hours.", "These runs were for 3 cuts of its faces together."]}}